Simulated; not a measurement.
{"formula": "Pd2PtSi", "space_group": "Fmmm", "property": "plasma frequency and Fermi velocity", "method": {"name": "r²SCAN", "program": "The DFT code and BoltzTraP2 26.3.1", "known_error": "In our tests on 28 metals, its plasma frequencies missed the measured ones by 13% in the median and were mostly too high, most of all in the magnets Fe and FeSn, at 1.7 and 2.6 times the measured."}, "notes": ["BoltzTraP2 interpolated the bands from 729 irreducible k-points. The sums over the Fermi surface are at 300 K, without spin–orbit coupling. The plasma frequency is Drude's, unscreened. All electrons are taken to have one mean free path λ, which isn't calculated. Correlations that make electrons heavier are left out."], "structure": {"cell": {"a": 7.688, "b": 7.751, "c": 7.772}, "sites": [["Pd", "8f", 0.25, 0.25, 0.25], ["Pd", "8h", 0, 0.1803, 0], ["Pt", "8g", 0.3161, 0, 0], ["Si", "8i", 0, 0, 0.2525]], "relaxed_in": "r²SCAN", "starting_structure": "a calculated one from the Alexandria database"}, "values": {"plasma_frequency_eV": 2.87, "rms_fermi_velocity_1e5_m_per_s": 4.83, "resistivity_times_mean_free_path_1e-16_ohm_m2": 30.3, "lowest_plasma_frequency_eV": 2.66, "highest_plasma_frequency_eV": 3.09, "resistivity_times_mean_free_path_along_best_axis_1e-16_ohm_m2": 25.4, "resistivity_times_mean_free_path_along_worst_axis_1e-16_ohm_m2": 39.3}, "ground_state": {"method": "r²SCAN", "program": "dft", "energy_above_hull_meV_per_atom": 78, "magnetic_order": "none"}, "notes_on_the_results": {"notes": ["The plasma frequency is 3.09 eV along b, 2.85 along a and 2.66 along c, with a root mean square of 2.87. On their own k-mesh, these sums have 0.20 states per eV and atom at the Fermi level.", "The resistivity times λ is 25.4 × 10⁻¹⁶ Ω m² along b, 29.2 along a and 39.3 along c, with a harmonic mean of 30.3."]}, "run_times": {"this_property": ["r²SCAN single point with band energies (8 atoms, 7×7×7 k-mesh, bands at 111 k-points): 19 s on 4 vCPUs (Intel Xeon).", "r²SCAN single point with band energies, 4 runs (8 atoms, 7×7×7 k-mesh): from 10 s (bands at 280 k-points) to 13 s (bands at 320 k-points) on 16 vCPUs (AMD EPYC), summing to 45 s.", "BoltzTraP2, band interpolation and Boltzmann transport, 3 runs (8 atoms, 4 bands): from 3 s (111 irreducible k-points) to 7 s (729 irreducible k-points) on 4 vCPUs (AMD EPYC), summing to 14 s.", "Together these used 14 vCPU-minutes."]}}